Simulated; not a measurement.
{"formula": "Ba2BiSbTe5", "space_group": "Cmc2_1", "property": "relaxed structure and formation energy", "method": {"name": "r²SCAN+rVV10", "program": "dft"}, "notes": ["The values with spin–orbit coupling rest on a further run, with no atom moved. All the others leave it out. In our tests on four compounds of Pb, formation energies lay 0.12 eV per atom below measured enthalpies on average without the coupling, and 0.03 below with it.", "The hull is built from a list of measured and predicted phases of these elements, in the same method. Most of those were relaxed by a learned potential and then loosely by DFT, which in a few left the potential's cell as it was.", "Without spin–orbit coupling, which lowers free atoms of Tl, Pb, Bi and Po, the cohesive energy is too high.", "A label such as Ba1 counts that element's sites, in the structure's order.", "Our list of phases has no other structure of this formula, so none was compared."], "caution": "Some of these results are doubtful; see the notes after them.", "structure": {"cell": {"a": 4.685, "b": 19.94, "c": 14.413}, "sites": [["Ba", "4a", 0, 0.1055, 0], ["Ba", "4a", 0, 0.1337, 0.3686], ["Bi", "4a", 0, 0.2157, 0.6548], ["Sb", "4a", 0, 0.4559, 0.2328], ["Te", "4a", 0, 0.0589, 0.6087], ["Te", "4a", 0, 0.2771, 0.012], ["Te", "4a", 0, 0.3215, 0.308], ["Te", "4a", 0, 0.3676, 0.6837], ["Te", "4a", 0, 0.4898, 0.9233]], "relaxed_in": "r²SCAN+rVV10", "before_relaxation": {"source": "a calculated one from the Alexandria database", "space_group": "Cmc2_1", "cell": {"a": 4.757, "b": 20.251, "c": 14.512}, "sites": [["Ba", "4a", 0, 0.1061, 0], ["Ba", "4a", 0, 0.132, 0.3669], ["Bi", "4a", 0, 0.2156, 0.651], ["Sb", "4a", 0, 0.4549, 0.2291], ["Te", "4a", 0, 0.059, 0.6063], ["Te", "4a", 0, 0.2766, 0.0081], ["Te", "4a", 0, 0.3212, 0.3026], ["Te", "4a", 0, 0.3667, 0.6824], ["Te", "4a", 0, 0.4915, 0.92]]}}, "values": {"formation_energy_eV_per_atom": -1.0, "energy_above_hull_meV_per_atom": 54, "cohesive_energy_eV_per_atom": 3.48, "band_gap_eV": 0.0, "states_at_fermi_level_per_eV_per_atom": 0.08, "unenhanced_sommerfeld_coefficient_mJ_per_K2_per_mol_of_atoms": 0.18, "density_g_per_cm3": 6.13, "volume_Å3_per_atom": 37.4, "magnetic_order": "none", "formation_energy_with_spin_orbit_eV_per_atom": -0.976, "band_gap_with_spin_orbit_eV": 0.0, "states_at_fermi_level_with_spin_orbit_per_eV_per_atom": 0.17, "dimensions_of_bonding": 3, "is_polar": true, "nearest_neighbours_Å": {"Sb–Te": 2.89, "Bi–Te": 3.06, "Ba–Te": 3.42}, "neighbours": {"Ba1 and Ba2": "8 Te at 3.42 to 3.91 Å", "Bi": "6 Te at 3.06 to 3.30 Å [BiTe₆ octahedron, angles 85 to 98°]", "Sb": "5 Te (4 at 2.89 to 2.96 and 1 at 3.59 Å)", "Te1": "2 Sb at 2.96 Å, 1 Bi at 3.20 Å and 2 Ba at 3.63 and 3.77 Å", "Te2": "2 Bi at 3.12 Å and 3 Ba (1 at 3.42 and 2 at 3.60 Å)", "Te3": "1 Sb at 2.89 Å, 2 Bi at 3.30 Å and 3 Ba (1 at 3.84 and 2 at 3.91 Å)", "Te4": "1 Bi at 3.06 Å, 4 Ba (2 at 3.55 and 2 at 3.58 Å) and 1 Sb at 3.59 Å", "Te5": "1 Sb at 2.95 Å and 4 Ba (2 at 3.47 and 2 at 3.49 Å)"}, "lowest_mixture_of_other_formulas": [{"formula": "BaBiTe3", "space_group": "P2_12_12_1", "share_of_atoms": 0.556, "formation_energy_eV_per_atom": -1.007, "structure_is_from": "OQMD"}, {"formula": "BaSbTe3", "space_group": "P2_12_12_1", "share_of_atoms": 0.278, "formation_energy_eV_per_atom": -0.937, "structure_is_from": "the Materials Project"}, {"formula": "BaTe", "space_group": "Fm-3m", "share_of_atoms": 0.111, "formation_energy_eV_per_atom": -2.114, "structure_is_from": "the Materials Project"}, {"formula": "Sb", "share_of_atoms": 0.056}], "energy_above_that_mixture_meV_per_atom": 54}, "notes_on_the_results": {"notes": ["DFT reaches this structure both by itself and after a learned potential has taken the relaxation's first steps. No distortion of lower symmetry was looked for, except any that an order of spins or orbitals brings, so the crystal may be unstable against one.", "The states at the Fermi level are averaged over about 0.1 eV. Its bands overlap so little that this average may be what gives it most of them, so they and the Sommerfeld coefficient are only rough.", "Through its 8 Te, Ba1 shares faces with 3 Ba, edges with 3 Ba, 3 Bi and 4 Sb, and corners with 4 Ba and 3 Bi. Through its 8 Te, Ba2 shares faces with 3 Ba and 1 Bi, edges with 3 Ba, 2 Bi and 2 Sb, and corners with 4 Ba, 2 Bi and 3 Sb. Through its 6 Te, Bi shares a face with 1 Ba, edges with 5 Ba, 2 Bi and 2 Sb, and corners with 5 Ba and 1 Sb. Through its 5 Te, Sb shares edges with 6 Ba and 2 Bi, and corners with 3 Ba, 1 Bi and 2 Sb (Sb–Te–Sb 105°).", "The formation energy is relative to bcc Ba, rhombohedral Bi, rhombohedral Sb and trigonal Te.", "No moments survive from a start with parallel spins.", "It has no gap, as the valence and conduction bands overlap, by at least 0.20 eV.", "With spin–orbit coupling it has no gap, as the valence and conduction bands overlap by at least 0.44 eV. Without it there is none, as they overlap by at least 0.20 eV. The two overlaps come from different k-points, so a change in them needn't all be the coupling's.", "Its bands, in r²SCAN+rVV10, touch or overlap only slightly, and that functional can close a real gap."], "on_the_method": {"known_error": "On compounds with a large volume per atom in our tests, it missed measured formation enthalpies by 0.06 eV per atom and volumes by 1.7% on average. Its competing phases and elements may have used any of our builds. Put on one zero, their energies agreed within 0.13 meV per atom in nine of ten, but about one magnetic run in fifty ended in another state."}}, "run_times": {"relaxation_and_ground_state": ["The learned potential PET-MAD, first guess at the structure, which DFT may not use (18 atoms): 17 s on 4 vCPUs (AMD EPYC).", "r²SCAN+rVV10 single point (18 atoms, 20 k-points, spin-polarised): 37 s on 4 vCPUs (AMD EPYC).", "r²SCAN+rVV10 single point, 3 runs (18 atoms): from 9 s (81 k-points, light settings) to 23 s (81 k-points, spin-polarised, light settings) on 16 vCPUs (AMD EPYC), summing to 45 s.", "r²SCAN+rVV10 relaxation, 3 runs (18 atoms): from 22 s (24 k-points, 8 steps) to 82 s (144 k-points, 8 steps) on 16 vCPUs (AMD EPYC), summing to 2.8 min.", "r²SCAN+rVV10 single point with band energies, 2 runs (18 atoms, 80 k-points): 15 s (bands at 19 k-points) and 32 s (bands at 99 k-points) on 16 vCPUs (AMD EPYC).", "r²SCAN+rVV10 single point with density of states (18 atoms, 24 k-points, 192-point k-mesh for the density of states): 22 s on 16 vCPUs (AMD EPYC).", "r²SCAN+rVV10+SOC single point with density of states (18 atoms, 24 k-points, 192-point k-mesh for the density of states): 66 s on 16 vCPUs (AMD EPYC).", "r²SCAN+rVV10+SOC single point with band energies (18 atoms, 24 k-points, bands at 11 k-points): 33 s on 16 vCPUs (AMD EPYC).", "Together these used 1.7 vCPU-hours."]}}